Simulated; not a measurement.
{"formula": "CsH3", "space_group": "Cmcm", "property": "band gap", "method": {"name": "HSE06, without phonons or spin–orbit coupling, but for the values that name the coupling", "program": "dft", "known_error": "In our tests on 150 semiconductors to which it gave 1 to 4 eV, HSE06 missed the measured gap by 0.3 eV on average, and was up to about 1 eV too narrow in ionic ones."}, "notes": ["HSE06's band edges were sought on its k-mesh, at points where the ground state's bands lie at or near their edges, and where its own levels pointed to a narrower gap. So a place that symmetry doesn't fix is usually taken from those bands, and is only rough.", "Coordinates of k are in the reciprocal axes of the conventional cell."], "structure": {"cell": {"a": 5.11, "b": 10.431, "c": 6.196}, "sites": [["Cs", "4c", 0, 0.1525, 0.25], ["H", "4c", 0, 0.8347, 0.25], ["H", "8g", 0.0739, 0.4411, 0.25]], "relaxed_in": "r²SCAN", "starting_structure": "a calculated one from the Alexandria database"}, "values": {"band_gap_eV": 3.9, "gap_type": "indirect, but nearly direct", "valence_top_at": "near k = (0.03, 0.94, 0.47)", "conduction_bottom_at": "near k = (0.19, 1, 0.5)", "least_direct_gap_eV": 3.92, "least_direct_gap_at": "near k = (0.17, 0.98, 0.49)", "band_gap_with_spin_orbit_eV": 3.89}, "ground_state": {"method": "r²SCAN", "program": "dft", "energy_above_hull_meV_per_atom": 19, "band_gap_eV": 3.36, "magnetic_order": "none"}, "notes_on_the_results": {"notes": ["At their nearest, the two edges' k-points lie 0.19 Å⁻¹ apart.", "The gap with spin–orbit coupling is HSE06's, less the 0.01 eV that the coupling takes from the gap in r²SCAN on this structure."]}, "run_times": {"this_property": ["HSE06 single point with band energies (8 atoms, 36 k-points, bands at 8 k-points): 4 s on 16 vCPUs (AMD EPYC).", "r²SCAN+SOC single point with band energies (8 atoms, 72 k-points, with a search for the band edges over many further k-points): 4 s on 16 vCPUs (AMD EPYC).", "Together these used 2.1 vCPU-minutes.", "Of these, the runs added for a study of the band edges with spin–orbit coupling (methods run: r²SCAN+SOC) used 64 vCPU-seconds.", "A calculation may also rest on runs that weren't added for it."]}}